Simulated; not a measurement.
{"molecule": "MoO2Cl2(OMe2)", "what": "How dichloro(dimethyl ether)dioxomolybdenum ionises, takes up an electron and breaks into ions, in the gas", "formula": "C2H6Cl2MoO3", "ligands": {"OMe2": "dimethyl ether"}, "about": "Each species is calculated as one molecule in vacuum, in its lowest form found. Molecules are chosen to fill series, and some have never been made.", "series": ["The ions of MoO2Cl2L (L neutral), in the gas", "Ions by the loss of O from MoO2Cl2L (L neutral), in the gas", "Ions by the loss of Cl from MoO2Cl2L (L neutral), in the gas", "Ions by the loss of L from MoO2Cl2L (L neutral), in the gas"], "method": {"program": "PySCF 2.15.1, with density fitting. Our own code converges most of its orbitals, by direct minimisation, moves the atoms, and does some of its sums in a faster order.", "structures": "Relaxed in ωB97X-D3(BJ) and def2-TZVP (def2-SVP on C and H past 12 atoms), with core potentials beyond Kr, and with diffuse s and p functions for an anion. Differences of its forces gave the harmonic vibrations. Hirshfeld's charges and spins rest on spherical, spin-restricted Hartree–Fock atoms in their ground configurations, with fractional fillings.", "search": "A neutral's shapes, conformers and spins were searched with the learned potential OrbMol-v2, and then with DFT. Each ion was relaxed in its likely spins, first in def2-SVP, from the neutral's structure, from forms that the potential proposed and, with up to 8 atoms, from stretched and bent ones. It's the lowest form that any start reached, even if its bonds changed. Other isomers weren't searched for, and may lie lower. For MoO2Cl2(OMe2)⁻ and MoOCl2(OMe2)⁻, a low form with other bonds that the search had passed over was then tried in ωB97M-V. Whatever its spin, such a further form is given only if, with the shared terms, it's over 0.05 eV below the first in ωB97M-V, and below it in another functional too.", "energies": "Differences of single points on those structures, with all electrons and scalar relativity (X2C), in x2c-TZVPPall with diffuse s, p and d functions (on H, x2c-TZVPall with a diffuse s). Each electronic state is the lowest found in ωB97X-D3(BJ), and the other methods start from it. Open shells are unrestricted, and so is a singlet where that was found to lower it. The main method is ωB97M-V, whose VV10 term is added after convergence, and B2GP-PLYP is a double hybrid. Each species has the spin that is lowest in ωB97M-V, unless all three other functionals put another lower. PBE0, and r²SCAN more so, tend to spread a hole or an extra electron too widely, which makes such ions too stable. An anion counts only if it holds its electron, in ωB97M-V and at its own structure, since the energy of one that doesn't depends on the basis.", "shared_terms": "Every method's value includes the same spin–orbit shift, from two-component X2C with Boettger's screening, in a split-valence basis, with 30% exact and 70% non-collinear Slater exchange, whose spin part is scaled where a transition metal's spin would otherwise change. In tests that scaling itself lowered a state by up to 0.14 eV (2% of an ionisation energy), and which states had it isn't recorded. The shift can also miss much of a degenerate level's lowering, which matters most in small radicals of heavy metals. Adiabatic values and thresholds are for 0 K, with the same unscaled zero-point energies. Vertical ones have none. An affinity is positive where the anion lies below the neutral.", "neutrals_whose_search_was_refined_in_PBE0-D3(BJ)_in_dft": ["MoO2Cl2(OMe2)", "MoO2Cl2", "Me2O"]}, "checks_against_measurements": ["On 24 measured vertical ionisation energies of transition metals' compounds (d⁰ and d¹⁰ halides and oxides, metallocenes and two carbonyls), ωB97M-V is off by a mean of 0.22 eV (2.3%), which passes the limit of 5% that was set beforehand, as do its trends. It had no case like this one, so this counts as unchecked.", "On 23 measured adiabatic ionisation energies of transition metals' compounds (small oxides, carbonyls, Cp compounds and three monofluorides), ωB97M-V is off by a mean of 0.22 eV (2.9%), which passes the limit of 5% that was set beforehand, as do its trends. It had no case like this one, so this counts as unchecked.", "On 36 measured adiabatic electron affinities of transition metals' compounds (mostly oxides and carbonyls, with only two halides), ωB97M-V is off by a mean of 0.20 eV (9.8%), which passes the limit of 12% that was set beforehand, as do its trends. It had no case like this one, so this counts as unchecked.", "On 14 measured vertical detachment energies (two thirds of them of metal halides' closed-shell anions), ωB97M-V is off by a mean of 0.13 eV (2.7%), but that is too few to judge. It gave no value for 1 more. Its mean signed error is -2.0%, and its largest is 0.22 eV. Its differences between related molecules are 17% off, and 5 of the 5 that are clearly not zero have the right sign. The other methods' mean errors are PBE0-D3(BJ) 11.1% on 14, r²SCAN-D4 15.0% on 14, B2GP-PLYP-D3(BJ) 5.4% on 14, CCSD(T) 1.2% on 14.", "On 16 measured thresholds of dissociative ionisation (of halomethanes, three hydrides and three carbonyls), ωB97M-V is off by a mean of 0.25 eV (2.1%), which passes the limit of 3% that was set beforehand, as do its trends. It had no case like this one, so this counts as unchecked.", "Vertical affinities and the other thresholds have no check of their own."], "check_of_the_search": "120 of these molecules, of up to 25 atoms, were drawn at random and calculated again from other starts, with twice the search. Of 63 main-group ones, 59 kept their ionisation energies and adiabatic affinity within 0.05 eV (about 0.5% of an ionisation energy), and in 1 a value changed by over 0.2 eV or only one search found the ion. Of 57 with a transition metal, 54 kept their ionisation energies and adiabatic affinity within 0.05 eV (about 0.5% of an ionisation energy), and in none a value changed by over 0.2 eV or only one search found the ion.", "check_in_a_second_code": "Psi4 1.11 repeated ωB97M-V's single points for 56 small molecules drawn at random, from its own first guess and with no search for the electronic state. Of 99 adiabatic ionisation energies and affinities, 88 agree within 0.02 eV (about 0.2% of an ionisation energy, or 1% of an affinity), and 9 differ by over 0.1 eV. In 8 of those Psi4's total energies are the higher, as they would be if it stopped in a higher state. The median difference is 0.3 meV. ", "doubts": ["Some of these results are doubtful; see the notes after them."], "ionisation": {"vertical_ionisation_energy": {"eV": {"ωB97M-V": 10.96, "PBE0-D3(BJ)": 10.57, "r²SCAN-D4": 10.2, "B2GP-PLYP-D3(BJ)": 10.97}, "agreement": "They agree on its sign, and span 0.77 eV (7% of ωB97M-V's).", "of_which_eV": {"spin–orbit": 0.0}}, "adiabatic_ionisation_energy": {"the_ion_is": "loosely held pieces", "eV": {"ωB97M-V": 9.79, "PBE0-D3(BJ)": 9.47, "r²SCAN-D4": 9.3, "B2GP-PLYP-D3(BJ)": 9.92}, "agreement": "They agree on its sign, and span 0.62 eV (6% of ωB97M-V's).", "of_which_eV": {"zero-point": -0.13, "spin–orbit": 0.0}}, "the_ion's_relaxation_from_the_neutral's_structure_in_ωB97M-V_eV": -1.05, "the_orbital_that_is_emptied_in_ωB97M-V": {"percent_on": {"O 2p": 61, "H 1s": 17, "Cl 3p": 14, "C 2p": 7}, "rms_radius_Å": 1.8, "without_that_electron_it_is_a": "doublet"}, "notes": ["MoO2Cl2(OMe2)⁺ has 1 stretched or broken Mo–O bond (3.88 Å). Without the long bond, its pieces are MoO2Cl2 (Hirshfeld charge +0.15) and C2H6O (Hirshfeld charge +0.85).", "A spectrum is unlikely to show the adiabatic value, since that form is so unlike the neutral, and a barrier may lie between them.", "In the search's def2-SVP, the lowest form with the neutral's bonds is a doublet 0.3 eV higher, which may not be a minimum."]}, "attachment": {"vertical_electron_affinity": {"eV": {"ωB97M-V": 1.48, "PBE0-D3(BJ)": 1.33, "r²SCAN-D4": 1.09, "B2GP-PLYP-D3(BJ)": 0.96}, "agreement": "They agree on its sign, and span 0.52 eV (35% of ωB97M-V's).", "of_which_eV": {"spin–orbit": 0.01}}, "adiabatic_electron_affinity": {"the_ion_is": "loosely held pieces", "eV": {"ωB97M-V": 2.55, "PBE0-D3(BJ)": 2.44, "r²SCAN-D4": 2.21, "B2GP-PLYP-D3(BJ)": 2.09}, "agreement": "They agree on its sign, and span 0.46 eV (18% of ωB97M-V's).", "of_which_eV": {"zero-point": 0.08, "spin–orbit": 0.0}}, "anion's_vertical_detachment_energy": {"the_ion_is": "loosely held pieces", "eV": {"ωB97M-V": 3.49, "PBE0-D3(BJ)": 3.29, "r²SCAN-D4": 2.98, "B2GP-PLYP-D3(BJ)": 2.9}, "agreement": "They agree on its sign, and span 0.59 eV (17% of ωB97M-V's).", "of_which_eV": {"spin–orbit": 0.0}}, "the_ion's_relaxation_from_the_neutral's_structure_in_ωB97M-V_eV": -0.99, "the_extra_electron's_orbital_in_the_relaxed_anion_in_ωB97M-V": {"percent_on": {"Mo 4d": 60, "Cl 3p": 17, "O 2p": 17, "beyond the free atoms' filled and partly filled shells": 5}, "rms_radius_Å": 1.6, "without_that_electron_it_is_a": "singlet"}, "notes": ["MoO2Cl2(OMe2)⁻ has 1 stretched or broken Mo–O bond (4.84 Å). Without the long bond, its pieces are MoO2Cl2 (Hirshfeld charge -0.90) and C2H6O (Hirshfeld charge -0.10).", "A spectrum is unlikely to show the adiabatic value, since that form is so unlike the neutral, and a barrier may lie between them.", "In ωB97M-V a doublet form of MoO2Cl2(OMe2)⁻ with the neutral's bonds lies 0.08 eV higher at 0 K, and gives an affinity of 2.47 eV."]}, "breaking": {"a_threshold_is": "The least energy that an electron has to bring, for two parts at rest in their lowest forms. An ion can appear later than that, since no barrier or rate of breaking is calculated, and attachment happens only at the molecule's resonances, which aren't calculated either. A negative threshold means that the step gives out energy. To break a bond into neutrals or an ion pair, an electron usually has to excite the molecule first, which can take several eV more than the energy given. Only the breaks that are listed were calculated, and another, such as one within a ligand or the loss of H2 or HX, may need less.", "breaks": [{"parts": [{"species": "MoOCl2(OMe2)", "name": "dichloro(dimethyl ether)oxomolybdenum", "spins": {"MoOCl2(OMe2)": "triplet", "MoOCl2(OMe2)⁺": "doublet", "MoOCl2(OMe2)⁻": "doublet"}, "in_ωB97M-V_eV": {"adiabatic ionisation energy": 7.55}, "notes": ["MoOCl2(OMe2)⁻ has 1 stretched or broken Mo–O bond (4.87 Å). Without the long bond, its pieces are MoOCl2 (Hirshfeld charge -0.92) and C2H6O (Hirshfeld charge -0.08).", "In the search's def2-SVP, the lowest form with the neutral's bonds is a doublet 0.1 eV higher, which may not be a minimum."]}, {"species": "O", "name": "oxygen atom", "spins": {"O": "triplet", "O⁺": "quartet", "O⁻": "doublet"}, "in_ωB97M-V_eV": {"adiabatic ionisation energy": 13.79, "adiabatic electron affinity": 1.47}}], "thresholds": [{"bond dissociation energy at 0 K": "MoO2Cl2(OMe2) → MoOCl2(OMe2) + O", "eV": {"ωB97M-V": 5.34, "PBE0-D3(BJ)": 5.46, "r²SCAN-D4": 6.03, "B2GP-PLYP-D3(BJ)": 6.05}, "agreement": "They agree on its sign, and span 0.71 eV (13% of ωB97M-V's).", "of_which_eV": {"zero-point": -0.12, "spin–orbit": 0.0}}, {"dissociative ionisation": "e⁻ + MoO2Cl2(OMe2) → MoOCl2(OMe2)⁺ + O + 2 e⁻", "eV": {"ωB97M-V": 12.89, "PBE0-D3(BJ)": 12.85, "r²SCAN-D4": 13.22, "B2GP-PLYP-D3(BJ)": 13.3}, "agreement": "They agree on its sign, and span 0.45 eV (3% of ωB97M-V's).", "of_which_eV": {"zero-point": -0.1, "spin–orbit": 0.0}, "dissociation_energy_of_MoO2Cl2(OMe2)⁺_into_these_in_ωB97M-V_eV": 3.11}, {"dissociative ionisation": "e⁻ + MoO2Cl2(OMe2) → MoOCl2(OMe2) + O⁺ + 2 e⁻", "eV": {"ωB97M-V": 19.13, "PBE0-D3(BJ)": 19.29, "r²SCAN-D4": 19.72, "B2GP-PLYP-D3(BJ)": 19.69}, "agreement": "They agree on its sign, and span 0.59 eV (3% of ωB97M-V's).", "of_which_eV": {"zero-point": -0.12, "spin–orbit": 0.0}, "dissociation_energy_of_MoO2Cl2(OMe2)⁺_into_these_in_ωB97M-V_eV": 9.34}, {"dissociative attachment": "e⁻ + MoO2Cl2(OMe2) → MoOCl2(OMe2)⁻ (as loosely held pieces) + O", "eV": {"r²SCAN-D4": 4.72, "B2GP-PLYP-D3(BJ)": 4.66}, "of_which_eV": {"zero-point": -0.17, "spin–orbit": -0.01}, "dissociation_energy_of_MoO2Cl2(OMe2)⁻_into_these_in_ωB97M-V_eV": 6.37}, {"dissociative attachment": "e⁻ + MoO2Cl2(OMe2) → MoOCl2(OMe2) + O⁻", "eV": {"ωB97M-V": 3.87, "PBE0-D3(BJ)": 4.09, "r²SCAN-D4": 4.54, "B2GP-PLYP-D3(BJ)": 4.67}, "agreement": "They agree on its sign, and span 0.80 eV (21% of ωB97M-V's).", "of_which_eV": {"zero-point": -0.12, "spin–orbit": 0.0}, "dissociation_energy_of_MoO2Cl2(OMe2)⁻_into_these_in_ωB97M-V_eV": 6.43}, {"ion pair": "e⁻ + MoO2Cl2(OMe2) → MoOCl2(OMe2)⁺ + O⁻ + e⁻", "eV": {"ωB97M-V": 11.42, "PBE0-D3(BJ)": 11.48, "r²SCAN-D4": 11.73, "B2GP-PLYP-D3(BJ)": 11.92}, "agreement": "They agree on its sign, and span 0.50 eV (4% of ωB97M-V's).", "of_which_eV": {"zero-point": -0.1, "spin–orbit": 0.0}}]}, {"parts": [{"species": "MoO2Cl(OMe2)", "name": "chloro(dimethyl ether)dioxomolybdenum", "spins": {"MoO2Cl(OMe2)": "doublet", "MoO2Cl(OMe2)⁺": "singlet", "MoO2Cl(OMe2)⁻": "triplet"}, "in_ωB97M-V_eV": {"adiabatic ionisation energy": 7.32}, "notes": ["MoO2Cl(OMe2)⁻ has 1 stretched or broken Mo–O bond (4.92 Å). Without the long bond, its pieces are MoO2Cl (Hirshfeld charge -0.91) and C2H6O (Hirshfeld charge -0.09).", "In the search's def2-SVP, the lowest form with the neutral's bonds is a triplet 0.1 eV higher, which may not be a minimum."]}, {"species": "Cl", "name": "chlorine atom", "spins": {"Cl": "doublet", "Cl⁺": "triplet", "Cl⁻": "singlet"}, "in_ωB97M-V_eV": {"adiabatic ionisation energy": 12.99, "adiabatic electron affinity": 3.59}}], "thresholds": [{"bond dissociation energy at 0 K": "MoO2Cl2(OMe2) → MoO2Cl(OMe2) + Cl", "eV": {"ωB97M-V": 3.38, "PBE0-D3(BJ)": 3.49, "r²SCAN-D4": 3.75, "B2GP-PLYP-D3(BJ)": 3.73}, "agreement": "They agree on its sign, and span 0.37 eV (11% of ωB97M-V's).", "of_which_eV": {"zero-point": -0.07, "spin–orbit": -0.04}}, {"dissociative ionisation": "e⁻ + MoO2Cl2(OMe2) → MoO2Cl(OMe2)⁺ + Cl + 2 e⁻", "eV": {"ωB97M-V": 10.7, "PBE0-D3(BJ)": 10.67, "r²SCAN-D4": 10.73, "B2GP-PLYP-D3(BJ)": 10.63}, "agreement": "They agree on its sign, and span 0.10 eV (1% of ωB97M-V's).", "of_which_eV": {"zero-point": -0.05, "spin–orbit": -0.04}, "dissociation_energy_of_MoO2Cl2(OMe2)⁺_into_these_in_ωB97M-V_eV": 0.91}, {"dissociative ionisation": "e⁻ + MoO2Cl2(OMe2) → MoO2Cl(OMe2) + Cl⁺ + 2 e⁻", "eV": {"ωB97M-V": 16.36, "PBE0-D3(BJ)": 16.46, "r²SCAN-D4": 16.78, "B2GP-PLYP-D3(BJ)": 16.62}, "agreement": "They agree on its sign, and span 0.42 eV (3% of ωB97M-V's).", "of_which_eV": {"zero-point": -0.07, "spin–orbit": -0.02}, "dissociation_energy_of_MoO2Cl2(OMe2)⁺_into_these_in_ωB97M-V_eV": 6.58}, {"dissociative attachment": "e⁻ + MoO2Cl2(OMe2) → MoO2Cl(OMe2)⁻ (as loosely held pieces) + Cl", "of_which_eV": {"zero-point": -0.14, "spin–orbit": -0.04}}, {"dissociative attachment": "e⁻ + MoO2Cl2(OMe2) → MoO2Cl(OMe2) + Cl⁻", "eV": {"ωB97M-V": -0.21, "PBE0-D3(BJ)": -0.03, "r²SCAN-D4": 0.18, "B2GP-PLYP-D3(BJ)": 0.22}, "agreement": "They disagree on its sign, and span 0.43 eV (205% of ωB97M-V's).", "of_which_eV": {"zero-point": -0.07, "spin–orbit": 0.0}, "dissociation_energy_of_MoO2Cl2(OMe2)⁻_into_these_in_ωB97M-V_eV": 2.34}, {"ion pair": "e⁻ + MoO2Cl2(OMe2) → MoO2Cl(OMe2)⁺ + Cl⁻ + e⁻", "eV": {"ωB97M-V": 7.11, "PBE0-D3(BJ)": 7.15, "r²SCAN-D4": 7.16, "B2GP-PLYP-D3(BJ)": 7.12}, "agreement": "They agree on its sign, and span 0.05 eV (1% of ωB97M-V's).", "of_which_eV": {"zero-point": -0.05, "spin–orbit": 0.0}}]}, {"parts": [{"species": "MoO2Cl2", "name": "dichlorodioxomolybdenum", "spins": {"MoO2Cl2": "singlet", "MoO2Cl2⁺": "doublet", "MoO2Cl2⁻": "doublet"}, "in_ωB97M-V_eV": {"adiabatic ionisation energy": 11.66, "adiabatic electron affinity": 2.79}}, {"species": "Me2O", "name": "dimethyl ether", "spins": {"Me2O": "singlet", "Me2O⁺": "doublet"}, "in_ωB97M-V_eV": {"adiabatic ionisation energy": 9.73}, "notes": ["No form of Me2O⁻ was found that holds its electron and lies less than 1 eV above Me2O, in ωB97X-D3(BJ) and without zero-point energy."]}], "thresholds": [{"bond dissociation energy at 0 K": "MoO2Cl2(OMe2) → MoO2Cl2 + Me2O", "eV": {"ωB97M-V": 0.48, "PBE0-D3(BJ)": 0.41, "r²SCAN-D4": 0.44, "B2GP-PLYP-D3(BJ)": 0.54}, "agreement": "They agree on its sign, and span 0.13 eV (27% of ωB97M-V's).", "of_which_eV": {"zero-point": -0.07, "spin–orbit": 0.0}}, {"dissociative ionisation": "e⁻ + MoO2Cl2(OMe2) → MoO2Cl2⁺ + Me2O + 2 e⁻", "eV": {"ωB97M-V": 12.15, "PBE0-D3(BJ)": 11.89, "r²SCAN-D4": 11.81, "B2GP-PLYP-D3(BJ)": 12.5}, "agreement": "They agree on its sign, and span 0.69 eV (6% of ωB97M-V's).", "of_which_eV": {"zero-point": -0.1, "spin–orbit": 0.0}, "dissociation_energy_of_MoO2Cl2(OMe2)⁺_into_these_in_ωB97M-V_eV": 2.36}, {"dissociative ionisation": "e⁻ + MoO2Cl2(OMe2) → MoO2Cl2 + Me2O⁺ + 2 e⁻", "eV": {"ωB97M-V": 10.22, "PBE0-D3(BJ)": 10.0, "r²SCAN-D4": 9.9, "B2GP-PLYP-D3(BJ)": 10.36}, "agreement": "They agree on its sign, and span 0.46 eV (5% of ωB97M-V's).", "of_which_eV": {"zero-point": -0.17, "spin–orbit": 0.0}, "dissociation_energy_of_MoO2Cl2(OMe2)⁺_into_these_in_ωB97M-V_eV": 0.43}, {"dissociative attachment": "e⁻ + MoO2Cl2(OMe2) → MoO2Cl2⁻ + Me2O", "eV": {"ωB97M-V": -2.3, "PBE0-D3(BJ)": -2.18, "r²SCAN-D4": -1.97, "B2GP-PLYP-D3(BJ)": -1.84}, "agreement": "They agree on its sign, and span 0.46 eV (20% of ωB97M-V's).", "of_which_eV": {"zero-point": -0.1, "spin–orbit": 0.0}, "dissociation_energy_of_MoO2Cl2(OMe2)⁻_into_these_in_ωB97M-V_eV": 0.25}, {"ion pair": "e⁻ + MoO2Cl2(OMe2) → MoO2Cl2⁻ + Me2O⁺ + e⁻", "eV": {"ωB97M-V": 7.43, "PBE0-D3(BJ)": 7.4, "r²SCAN-D4": 7.5, "B2GP-PLYP-D3(BJ)": 7.98}, "agreement": "They agree on its sign, and span 0.58 eV (8% of ωB97M-V's).", "of_which_eV": {"zero-point": -0.21, "spin–orbit": 0.0}}]}], "notes": ["In ωB97M-V the lowest dissociative ionisation here is e⁻ + MoO2Cl2(OMe2) → MoO2Cl2 + Me2O⁺ + 2 e⁻, at 10.22 eV. It's the lowest in the other methods too.", "In ωB97M-V the lowest dissociative attachment here is e⁻ + MoO2Cl2(OMe2) → MoO2Cl2⁻ + Me2O, at -2.30 eV. It's the lowest in the other methods too."]}, "structures": [{"species": "MoO2Cl2(OMe2)", "spin": "singlet", "in_ωB97X-D3(BJ)": {"parts": [{"part": "Mo", "count": 1, "Hirshfeld_charge_e": 0.86}, {"part": "O", "count": 2, "distances_Å": {"Mo–O": 1.657}, "Hirshfeld_charge_e": -0.3}, {"part": "Cl", "count": 2, "distances_Å": {"Mo–Cl": 2.277}, "Hirshfeld_charge_e": -0.19}, {"part": "OMe2", "count": 1, "distances_Å": {"Mo–O": 2.454}, "Hirshfeld_charge_e": 0.13}], "angles_degrees": {"Cl–Mo–Cl": [124], "Cl–Mo–O": [78, 79, 99, 113, 114], "O–Mo–O": [82, 104, 174]}, "zero_point_energy_eV": 2.517}}, {"species": "MoO2Cl2(OMe2)⁺", "spin": "doublet", "⟨S²⟩_in_ωB97M-V": 0.75, "starts_relaxed": {"by the learned potential": 24, "by DFT": 4}, "in_ωB97X-D3(BJ)": {"parts": [{"part": "Mo", "count": 1, "Hirshfeld_charge_e": 0.9, "Hirshfeld_spin": -0.01}, {"part": "O", "count": 2, "distances_Å": {"Mo–O": 1.666}, "Hirshfeld_charge_e": -0.31, "Hirshfeld_spin": 0.02}, {"part": "Cl", "count": 2, "distances_Å": {"Mo–Cl": 2.213}, "Hirshfeld_charge_e": -0.07, "Hirshfeld_spin": 0.0}, {"part": "OMe2", "count": 1, "distances_Å": {"Mo–O": 3.876}, "Hirshfeld_charge_e": 0.85, "Hirshfeld_spin": 0.95}], "angles_degrees": {"Cl–Mo–Cl": [113], "Cl–Mo–O": [110, 114, 131], "O–Mo–O": [40, 66, 105]}, "zero_point_energy_eV": 2.389, "atoms_Å": "Mo 0.000 0.000 0.000; O -1.655 -0.126 0.145; O 0.578 -1.500 0.466; Cl 0.752 1.556 1.382; Cl 0.539 0.393 -2.109; C -1.713 -3.334 1.143; O -2.741 -2.702 0.460; C -3.769 -2.023 1.178; H -1.896 -3.418 2.223; H -0.791 -2.702 0.940; H -1.499 -4.282 0.618; H -4.581 -2.773 1.280; H -3.412 -1.700 2.166; H -4.111 -1.200 0.538"}}, {"species": "MoO2Cl2(OMe2)⁻", "spin": "doublet", "⟨S²⟩_in_ωB97M-V": 0.75, "starts_relaxed": {"by the learned potential": 24, "by DFT": 3}, "in_ωB97X-D3(BJ)": {"parts": [{"part": "Mo", "count": 1, "Hirshfeld_charge_e": 0.66, "Hirshfeld_spin": 0.79}, {"part": "O", "count": 2, "distances_Å": {"Mo–O": 1.701}, "Hirshfeld_charge_e": -0.44, "Hirshfeld_spin": 0.03}, {"part": "Cl", "count": 2, "distances_Å": {"Mo–Cl": 2.352}, "Hirshfeld_charge_e": -0.34, "Hirshfeld_spin": 0.07}, {"part": "OMe2", "count": 1, "distances_Å": {"Mo–O": 4.841}, "Hirshfeld_charge_e": -0.1, "Hirshfeld_spin": 0.0}], "angles_degrees": {"Cl–Mo–Cl": [95], "Cl–Mo–O": [68, 80, 110, 111], "O–Mo–O": [55, 117, 169]}, "zero_point_energy_eV": 2.437, "atoms_Å": "Mo 0.000 0.000 0.000; O 0.642 -1.571 0.123; O 1.105 1.269 -0.229; Cl -1.695 0.062 -1.629; Cl -1.430 0.445 1.813; C -2.600 -2.945 0.882; O -2.627 -4.066 0.015; C -1.765 -3.879 -1.092; H -3.295 -3.151 1.710; H -2.918 -2.022 0.364; H -1.587 -2.772 1.288; H -2.070 -3.005 -1.698; H -1.822 -4.789 -1.710; H -0.721 -3.713 -0.769"}}], "notes_on_the_results": {"doubts": ["The singlet of MoO2Cl(OMe2)⁻ lies too close to its triplet to be sure of its spin."]}, "run_times": ["ωB97X-D3(BJ) relaxations of a neutral species, with its vibrations, and its single points in four functionals and with spin–orbit coupling, and its ions at that structure, its Hartree–Fock orbitals and its dipole in small fields, in PySCF, 3 runs (13 to 14 atoms): 1,118 to 1,647 s each on 8 vCPUs (AMD EPYC).", "search over the ions' shapes, conformers and spins, with the learned potential OrbMol-v2, 5 runs (5 to 14 atoms): 21 to 97 s each on 4 vCPUs (AMD EPYC).", "ωB97X-D3(BJ) relaxations of a cation, with its vibrations, and its single points in four functionals and with spin–orbit coupling, in PySCF, 3 runs (13 to 14 atoms): 696 to 2,329 s each on 8 vCPUs (AMD EPYC).", "ωB97X-D3(BJ) relaxations of an anion, with its vibrations, and its single points in four functionals and with spin–orbit coupling, in PySCF, 4 runs (13 to 14 atoms): 651 to 2,479 s each on 8 vCPUs (AMD EPYC).", "search over shapes, conformers and spins, with the learned potential OrbMol-v2, 2 runs (13 atoms): 51 to 97 s each on 4 vCPUs (AMD EPYC).", "ωB97X-D3(BJ) relaxations of an anion, with a single point in ωB97M-V, in PySCF (13 atoms): 126 s on 8 vCPUs (AMD EPYC).", "ωB97X-D3(BJ) relaxations of a neutral species, with its vibrations, and its single points in four functionals and with spin–orbit coupling, and its ions at that structure, its Hartree–Fock orbitals and its dipole in small fields, in PySCF, 4 runs (1 to 9 atoms): 20 to 1,009 s each on 4 vCPUs (AMD EPYC).", "ωB97X-D3(BJ) relaxations of a cation, with its vibrations, and its single points in four functionals and with spin–orbit coupling, in PySCF, 4 runs (1 to 9 atoms): 7 to 1,059 s each on 4 vCPUs (AMD EPYC).", "ωB97X-D3(BJ) relaxations of an anion, with its vibrations, and its single points in four functionals and with spin–orbit coupling, in PySCF, 3 runs (1 to 5 atoms): 10 to 592 s each on 4 vCPUs (AMD EPYC).", "ωB97X-D3(BJ) relaxations of an anion, in PySCF (9 atoms): 27 s on 4 vCPUs (AMD EPYC)."]}